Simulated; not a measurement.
{"formula": "Y4TlIn3", "space_group": "P4/mmm", "property": "electric field gradients and quadrupole couplings", "method": {"name": "r²SCAN", "program": "dft", "known_error": "In our tests on 74 crystals, 83 quadrupole couplings of various elements lay typically 10% from the measured ones, and within 25% four times in five, though small ones can be far off."}, "notes": ["The gradients are for atoms at rest. Vzz is the tensor's principal value of largest size. A coupling is the size of eQVzz/h, for the isotope's tabulated quadrupole moment Q (Stone, IAEA, INDC(NDS)-0833, 2021). A site's number counts its element's sites in the structure's order.", "Spin–orbit coupling is left out, which can move the gradients at and beside Tl and In. In our tests it moved some heavy elements' by next to nothing, and Bi's in Bi₂Se₃ by over half."], "caution": "Some of these results are doubtful; see the notes after them.", "structure": {"cell": {"a": 3.736, "c": 15.271}, "sites": [["Y", "2g", 0, 0, 0.1265], ["Y", "2g", 0, 0, 0.3759], ["Tl", "1c", 0.5, 0.5, 0], ["In", "1d", 0.5, 0.5, 0.5], ["In", "2h", 0.5, 0.5, 0.251]], "relaxed_in": "r²SCAN", "starting_structure": "a calculated one from the Alexandria database"}, "values": {"sites": {"Y1": {"Vzz_1e21_V_per_m2": 0.19, "asymmetry": 0.0}, "Y2": {"Vzz_1e21_V_per_m2": 0.11, "asymmetry": 0.0}, "Tl": {"Vzz_1e21_V_per_m2": null}, "In1": {"Vzz_1e21_V_per_m2": -0.48, "asymmetry": 0.0, "Vzz_axis": "along c", "isotope": "115In", "quadrupole_coupling_size_MHz": 9.05, "highest_NQR_line_MHz": 1.51}, "In2": {"Vzz_1e21_V_per_m2": -1.15, "asymmetry": 0.0, "Vzz_axis": "along c", "isotope": "115In", "quadrupole_coupling_size_MHz": 21.5, "highest_NQR_line_MHz": 3.59}}}, "ground_state": {"method": "r²SCAN", "program": "dft", "energy_above_hull_meV_per_atom": 25, "magnetic_order": "none"}, "notes_on_the_results": {"notes": ["In 10²¹ V/m², Vzz comes out as −0.27 (asymmetry 0.00) at Tl. That isn't given as a value, since it changes much with the k-points.", "By Löwdin's projections, In1's p orbital along the axis of Vzz holds 0.79 electrons, and the two across it 0.78 each on average; In2's p orbital along the axis of Vzz holds 0.80 electrons, and the two across it 0.78 each on average. These counts move charge from anions to cations, so they compare only between sites with like neighbours, and to about 0.03 electron. In our tests an imbalance of under 0.2 electron followed the gradient poorly.", "At Y1 and Y2, a coarser mesh of k-points may change the gradient by up to a quarter, or by 0.04 × 10²¹ V/m² where it is small."]}, "run_times": {"this_property": ["r²SCAN single point with electric field gradients (8 atoms, 1,936 k-points): 26 s on 16 vCPUs (Intel Xeon).", "r²SCAN single point with electric field gradients (8 atoms, 864 k-points): 30 s on 4 vCPUs (Intel Xeon).", "r²SCAN single point (8 atoms, 400 k-points): 28 s on 4 vCPUs (Intel Xeon).", "Together these used 11 vCPU-minutes."]}}